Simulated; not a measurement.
{"formula": "Rb2Ac2PaSe6", "space_group": "C2/m", "property": "magnetic ground state among collinear orders", "method": {"name": "r²SCAN+rVV10", "program": "dft", "known_error": "On compounds of Ce, Yb and the actinides in our tests, it told rightly whether a magnet has a net moment or is an antiferromagnet in 29 of 41, and gave moments to 30 of 43 that have no magnetic order."}, "notes": ["The moments are spins alone, and a site's is that within a sphere whose radius is about 0.4 of its atom's shortest bond.", "The values with spin–orbit coupling rest on a further run, with no atom moved and the spins started along c. All the others leave it out.", "Few compounds of Pa have been made, so a missing competing phase is likelier than usual.", "A partly filled 5f shell has several states in r²SCAN, and a calculation can end in one that is up to 0.1 eV per atom above the lowest, with another gap and another ranking of the magnetic orders.", "The moments on protactinium are the spins alone, without the orbital moment, which opposes the spin and is usually as large or larger. The real moments on protactinium, and their order, may be quite different, or they may vanish.", "r²SCAN puts the filled 5f levels of protactinium too high and the empty ones too low, so the real gap may be much wider than r²SCAN's.", "With spin–orbit coupling a gap in r²SCAN+rVV10 is usually too narrow, so it needn't be nearer the real one than the gap without."], "caution": "Some of these results are doubtful; see the notes after them.", "values": {"magnetic_order": "ferromagnetic", "kind_of_order_is_decided_in_this_method": false, "net_moment_μB_per_formula_unit": 1.0, "magnetisation_T": 0.028, "site_moments_μB": {"Pa": 0.97}, "with_spin_orbit": {"sizes_of_spin_moments_μB": {"Pa": 0.89}, "net_spin_moment_μB_per_formula_unit": 0.93}, "without_it_on_the_same_k_points": {"sizes_of_spin_moments_μB": {"Pa": 0.97}, "net_spin_moment_μB_per_formula_unit": 1.0}, "list_of_orders": [{"order": "parallel spins", "energy_meV_per_magnetic_atom": 0}, {"order": "spins opposed in none of the Pa–Pa pairs at 7.69 Å and all at 8.38 Å", "energy_meV_per_magnetic_atom": 0.0}, {"order": "spins opposed in half of the Pa–Pa pairs at 7.69 Å and none at 8.38 Å", "energy_meV_per_magnetic_atom": 0.8}, {"order": "spins opposed in half of the Pa–Pa pairs at 7.69 Å and all at 8.38 Å", "energy_meV_per_magnetic_atom": 0.9}, {"order": "spins opposed in all of the Pa–Pa pairs at 7.69 Å and none at 8.38 Å", "energy_meV_per_magnetic_atom": 0.9}]}, "structure": {"cell": {"a": 7.769, "b": 13.273, "c": 8.383, "beta": 108.15}, "sites": [["Rb", "4g", 0, 0.1711, 0], ["Ac", "4h", 0, 0.3346, 0.5], ["Pa", "2c", 0, 0, 0.5], ["Se", "4i", 0.2392, 0, 0.2982], ["Se", "8j", 0.2239, 0.157, 0.7016]], "relaxed_in": "r²SCAN+rVV10", "starting_structure": "a calculated one from the Alexandria database"}, "ground_state": {"method": "r²SCAN+rVV10", "program": "dft", "energy_above_hull_meV_per_atom": 57}, "notes_on_the_results": {"notes": ["By their coarse meshes of k-points, the list's energies can be several meV off.", "The magnetic order is undecided, since the lowest states are too close to rank with confidence. One of them has opposed spins and no net moment, and the values are for another. The spins lie 7.7 Å or more apart and hardly couple, so they would be paramagnetic at all but the lowest temperatures.", "This is the lowest state found from seven collinear starts. The list's distances and energies, per Pa, are from rougher runs with fewer k-points, on the structure relaxed from parallel spins. With the full k-points, and relaxed only where that promised a gain, the best other state lies within 0.1 meV per Pa of it. The list leaves out further states, from +1.0 up."]}}